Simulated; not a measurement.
{"series": "The ions of HfBrₙ, in the gas", "what_changes": "the number of Br ligands, n", "about": "These values are gathered from the members' own records, and the series may have further members that aren't given here. A pair of members is compared in the methods that have both. The methods disagree on it if two put it in opposite orders, each by more than any stated margin, and it's otherwise too close to tell if one is within that margin. Signs are counted likewise. A percentage is null where the mean size is within the margin. Agreement between methods doesn't show that they're right.", "quantities": [{"quantity": "the vertical ionisation energy, in eV", "methods_and_checks": ["Single points in PySCF, in a triple-zeta basis with diffuse functions (quadruple zeta for CCSD(T)), on ωB97X-D3(BJ) structures, with a shared spin–orbit shift and, unless the value is vertical, zero-point energy. A member may never have been made. The check that follows covers only the members that are marked as within it. On 24 measured vertical ionisation energies of transition metals' compounds (d⁰ and d¹⁰ halides and oxides, metallocenes and two carbonyls), ωB97M-V is off by a mean of 0.22 eV (2.3%), which passes the limit of 5% that was set beforehand, as do its trends."], "members": [{"member": "HfBr", "note": "The spin–orbit shift, which is only rough for a transition metal's ions, is 0.11 eV for this value. In ωB97M-V, HfBr⁺ at the neutral's structure is a mixture of spins (⟨S²⟩ is 0.47, against 0.00 for a pure singlet), and no energy is corrected for that. Its own record has more doubts.", "ωB97M-V": 7.06, "PBE0-D3(BJ)": 6.96, "r²SCAN-D4": 6.86, "B2GP-PLYP-D3(BJ)": 6.99, "CCSD(T)": 7.11}, {"member": "HfBr2", "note": "In ωB97M-V, HfBr2 is a mixture of spins (⟨S²⟩ is 0.19, against 0.00 for a pure singlet), and no energy is corrected for that.", "ωB97M-V": 8.16, "PBE0-D3(BJ)": 7.94, "r²SCAN-D4": 8.03, "B2GP-PLYP-D3(BJ)": 7.88, "CCSD(T)": 8.0}, {"member": "HfBr3", "ωB97M-V": 7.84, "PBE0-D3(BJ)": 7.8, "r²SCAN-D4": 7.85, "B2GP-PLYP-D3(BJ)": 7.73, "CCSD(T)": 7.77}, {"member": "HfBr4", "ωB97M-V": 10.88, "PBE0-D3(BJ)": 10.39, "r²SCAN-D4": 10.14, "B2GP-PLYP-D3(BJ)": 10.69, "CCSD(T)": 10.89}], "agreement": {"margin": 0.05, "all methods": {"on_each_member's_sign": {"agree": 4, "disagree": 0}, "on_each_pair's_order": {"agree": 6, "disagree": 0}}, "PBE0-D3(BJ) against ωB97M-V": {"on_each_member's_sign": {"agree": 4, "disagree": 0}, "on_each_pair's_order": {"agree": 6, "disagree": 0}, "mean_difference": -0.212, "mean_absolute_difference_as_percent_of_the_mean_size": 2.5, "mean_absolute_difference_in_changes_between_members_as_percent_of_their_mean_size": 12.5}, "r²SCAN-D4 against ωB97M-V": {"on_each_member's_sign": {"agree": 4, "disagree": 0}, "on_each_pair's_order": {"agree": 6, "disagree": 0}, "mean_difference": -0.265, "mean_absolute_difference_as_percent_of_the_mean_size": 3.2, "mean_absolute_difference_in_changes_between_members_as_percent_of_their_mean_size": 19.7}, "B2GP-PLYP-D3(BJ) against ωB97M-V": {"on_each_member's_sign": {"agree": 4, "disagree": 0}, "on_each_pair's_order": {"agree": 6, "disagree": 0}, "mean_difference": -0.163, "mean_absolute_difference_as_percent_of_the_mean_size": 1.9, "mean_absolute_difference_in_changes_between_members_as_percent_of_their_mean_size": 6.0}, "CCSD(T) against ωB97M-V": {"on_each_member's_sign": {"agree": 4, "disagree": 0}, "on_each_pair's_order": {"agree": 6, "disagree": 0}, "mean_difference": -0.0425, "mean_absolute_difference_as_percent_of_the_mean_size": 0.9, "mean_absolute_difference_in_changes_between_members_as_percent_of_their_mean_size": 6.0}}}, {"quantity": "the adiabatic ionisation energy, in eV", "methods_and_checks": ["Single points in PySCF, in a triple-zeta basis with diffuse functions (quadruple zeta for CCSD(T)), on ωB97X-D3(BJ) structures, with a shared spin–orbit shift and, unless the value is vertical, zero-point energy. A member may never have been made. Each ion has the lowest form that any start reached. Other isomers weren't searched for, and may lie lower. The check that follows covers only the members that are marked as within it. On 23 measured adiabatic ionisation energies of transition metals' compounds (small oxides, carbonyls, Cp compounds and three monofluorides), ωB97M-V is off by a mean of 0.22 eV (2.9%), which passes the limit of 5% that was set beforehand, as do its trends."], "members": [{"member": "HfBr", "note": "The spin–orbit shift, which is only rough for a transition metal's ions, is 0.12 eV for this value. In the reference determinant of B2GP-PLYP-D3(BJ), HfBr is a mixture of spins (⟨S²⟩ is 0.94, against 0.75 for a pure doublet), which makes B2GP-PLYP-D3(BJ) less sure. Its own record has more doubts.", "ωB97M-V": 6.93, "PBE0-D3(BJ)": 6.84, "r²SCAN-D4": 6.75, "B2GP-PLYP-D3(BJ)": 6.88, "CCSD(T)": 7.01}, {"member": "HfBr2", "note": "In ωB97M-V, HfBr2 is a mixture of spins (⟨S²⟩ is 0.19, against 0.00 for a pure singlet), and no energy is corrected for that.", "ωB97M-V": 7.57, "PBE0-D3(BJ)": 7.29, "r²SCAN-D4": 7.24, "B2GP-PLYP-D3(BJ)": 7.32, "CCSD(T)": 7.5}, {"member": "HfBr3", "ωB97M-V": 7.61, "PBE0-D3(BJ)": 7.54, "r²SCAN-D4": 7.57, "B2GP-PLYP-D3(BJ)": 7.51, "CCSD(T)": 7.6}, {"member": "HfBr4", "ωB97M-V": 10.46, "PBE0-D3(BJ)": 10.29, "r²SCAN-D4": 10.29, "B2GP-PLYP-D3(BJ)": 10.44, "CCSD(T)": 10.54}], "agreement": {"margin": 0.05, "all methods": {"on_each_member's_sign": {"agree": 4, "disagree": 0}, "on_each_pair's_order": {"agree": 5, "disagree": 0, "too_close_to_tell": 1}}, "PBE0-D3(BJ) against ωB97M-V": {"on_each_member's_sign": {"agree": 4, "disagree": 0}, "on_each_pair's_order": {"agree": 5, "disagree": 0, "too_close_to_tell": 1}, "mean_difference": -0.153, "mean_absolute_difference_as_percent_of_the_mean_size": 1.9, "mean_absolute_difference_in_changes_between_members_as_percent_of_their_mean_size": 6.7}, "r²SCAN-D4 against ωB97M-V": {"on_each_member's_sign": {"agree": 4, "disagree": 0}, "on_each_pair's_order": {"agree": 5, "disagree": 0, "too_close_to_tell": 1}, "mean_difference": -0.18, "mean_absolute_difference_as_percent_of_the_mean_size": 2.2, "mean_absolute_difference_in_changes_between_members_as_percent_of_their_mean_size": 8.3}, "B2GP-PLYP-D3(BJ) against ωB97M-V": {"on_each_member's_sign": {"agree": 4, "disagree": 0}, "on_each_pair's_order": {"agree": 5, "disagree": 0, "too_close_to_tell": 1}, "mean_difference": -0.105, "mean_absolute_difference_as_percent_of_the_mean_size": 1.3, "mean_absolute_difference_in_changes_between_members_as_percent_of_their_mean_size": 7.0}, "CCSD(T) against ωB97M-V": {"on_each_member's_sign": {"agree": 4, "disagree": 0}, "on_each_pair's_order": {"agree": 5, "disagree": 0, "too_close_to_tell": 1}, "mean_difference": 0.02, "mean_absolute_difference_as_percent_of_the_mean_size": 0.7, "mean_absolute_difference_in_changes_between_members_as_percent_of_their_mean_size": 5.1}}}, {"quantity": "the adiabatic electron affinity, in eV", "methods_and_checks": ["Single points in PySCF, in a triple-zeta basis with diffuse functions (quadruple zeta for CCSD(T)), on ωB97X-D3(BJ) structures, with a shared spin–orbit shift and, unless the value is vertical, zero-point energy. A member may never have been made. Each ion has the lowest form that any start reached. Other isomers weren't searched for, and may lie lower. The check that follows covers only the members that are marked as within it. On 36 measured adiabatic electron affinities of transition metals' compounds (mostly oxides and carbonyls, with only two halides), ωB97M-V is off by a mean of 0.20 eV (9.8%), which passes the limit of 12% that was set beforehand, as do its trends."], "members": [{"member": "HfBr", "note": "In the reference determinant of B2GP-PLYP-D3(BJ), HfBr is a mixture of spins (⟨S²⟩ is 0.94, against 0.75 for a pure doublet), which makes B2GP-PLYP-D3(BJ) less sure.", "ωB97M-V": 0.55, "PBE0-D3(BJ)": 0.71, "r²SCAN-D4": 0.79, "B2GP-PLYP-D3(BJ)": 0.58, "CCSD(T)": 0.59}, {"member": "HfBr2", "note": "In ωB97M-V, HfBr2 is a mixture of spins (⟨S²⟩ is 0.19, against 0.00 for a pure singlet), and no energy is corrected for that.", "ωB97M-V": 1.35, "PBE0-D3(BJ)": 1.35, "r²SCAN-D4": 1.3, "B2GP-PLYP-D3(BJ)": 1.43, "CCSD(T)": 1.44}, {"member": "HfBr3", "ωB97M-V": 1.38, "PBE0-D3(BJ)": 1.23, "r²SCAN-D4": 1.21, "B2GP-PLYP-D3(BJ)": 1.36, "CCSD(T)": 1.5}, {"member": "HfBr4", "ωB97M-V": 1.38, "PBE0-D3(BJ)": 1.29, "r²SCAN-D4": 1.28, "B2GP-PLYP-D3(BJ)": 1.2, "CCSD(T)": 1.3}], "agreement": {"margin": 0.05, "all methods": {"on_each_member's_sign": {"agree": 4, "disagree": 0}, "on_each_pair's_order": {"agree": 3, "disagree": 2, "too_close_to_tell": 1}}, "PBE0-D3(BJ) against ωB97M-V": {"on_each_member's_sign": {"agree": 4, "disagree": 0}, "on_each_pair's_order": {"agree": 3, "disagree": 0, "too_close_to_tell": 3}, "mean_difference": -0.02, "mean_absolute_difference_as_percent_of_the_mean_size": 8.6, "mean_absolute_difference_in_changes_between_members_as_percent_of_their_mean_size": 40.5}, "r²SCAN-D4 against ωB97M-V": {"on_each_member's_sign": {"agree": 4, "disagree": 0}, "on_each_pair's_order": {"agree": 3, "disagree": 0, "too_close_to_tell": 3}, "mean_difference": -0.02, "mean_absolute_difference_as_percent_of_the_mean_size": 12.0, "mean_absolute_difference_in_changes_between_members_as_percent_of_their_mean_size": 50.8}, "B2GP-PLYP-D3(BJ) against ωB97M-V": {"on_each_member's_sign": {"agree": 4, "disagree": 0}, "on_each_pair's_order": {"agree": 3, "disagree": 0, "too_close_to_tell": 3}, "mean_difference": -0.0225, "mean_absolute_difference_as_percent_of_the_mean_size": 6.7, "mean_absolute_difference_in_changes_between_members_as_percent_of_their_mean_size": 32.9}, "CCSD(T) against ωB97M-V": {"on_each_member's_sign": {"agree": 4, "disagree": 0}, "on_each_pair's_order": {"agree": 3, "disagree": 0, "too_close_to_tell": 3}, "mean_difference": 0.0425, "mean_absolute_difference_as_percent_of_the_mean_size": 7.1, "mean_absolute_difference_in_changes_between_members_as_percent_of_their_mean_size": 25.8}}}, {"quantity": "the peak of the total cross section for ionisation by electrons, in Å²", "methods_and_checks": ["The binary-encounter-Bethe (BEB) model, on PySCF's Hartree–Fock orbitals with its threshold moved to DFT's ionisation energy, or on G₀W₀'s levels from ωB97X-D3(BJ). Both have core potentials beyond Ne. On 1 measured peak cross section of a transition metal's compound, BEB on Hartree–Fock's levels is off by 0.30 Å² (2.0%), but that is too few to judge."], "members": [{"member": "HfBr", "note": "In the reference determinant of B2GP-PLYP-D3(BJ), HfBr is a mixture of spins (⟨S²⟩ is 0.94, against 0.75 for a pure doublet), which makes B2GP-PLYP-D3(BJ) less sure.", "BEB on Hartree–Fock's levels": 10.4, "BEB on G₀W₀'s levels": 11.1}, {"member": "HfBr2", "note": "In ωB97M-V, HfBr2 is a mixture of spins (⟨S²⟩ is 0.19, against 0.00 for a pure singlet), and no energy is corrected for that.", "BEB on Hartree–Fock's levels": 12.8, "BEB on G₀W₀'s levels": 14.0}, {"member": "HfBr3", "BEB on Hartree–Fock's levels": 15.6, "BEB on G₀W₀'s levels": 17.2}, {"member": "HfBr4", "BEB on Hartree–Fock's levels": 18.7, "BEB on G₀W₀'s levels": 20.7}], "agreement": {"BEB on G₀W₀'s levels against BEB on Hartree–Fock's levels": {"on_each_member's_sign": {"agree": 4, "disagree": 0}, "on_each_pair's_order": {"agree": 6, "disagree": 0}, "mean_difference": 1.37, "mean_absolute_difference_as_percent_of_the_mean_size": 9.6, "mean_absolute_difference_in_changes_between_members_as_percent_of_their_mean_size": 15.5}}}, {"quantity": "the mean static electronic polarisability, in Å³", "methods_and_checks": ["ωB97M-V without its VV10 term, in PySCF, with all electrons in x2c-TZVPPall and diffuse functions. The polarisability is the electronic part alone, from the dipole in small static fields. The check that follows covers only the members that are marked as within it. On 16 measured polarisabilities (of hydrides, halides, three metallocenes and OsO4), ωB97M-V is off by a mean of 0.31 Å³ (3.6%), which passes the limit of 6% that was set beforehand, as do its trends."], "members": [{"member": "HfBr", "note": "In the reference determinant of B2GP-PLYP-D3(BJ), HfBr is a mixture of spins (⟨S²⟩ is 0.94, against 0.75 for a pure doublet), which makes B2GP-PLYP-D3(BJ) less sure.", "ωB97M-V": 15.1}, {"member": "HfBr2", "note": "In ωB97M-V, HfBr2 is a mixture of spins (⟨S²⟩ is 0.19, against 0.00 for a pure singlet), and no energy is corrected for that.", "ωB97M-V": 14.6}, {"member": "HfBr3", "ωB97M-V": 15.9}, {"member": "HfBr4", "ωB97M-V": 18.5}]}]}